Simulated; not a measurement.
{"formula": "C12H14O7", "space_group": "P2_1", "property": "relaxed structure and formation energy", "method": {"name": "r²SCAN+rVV10", "program": "dft", "known_error": "On molecular and organic crystals with hydrogen in our tests, none with a Hubbard U, it put 14 formation energies 0.1 eV per atom below their measured enthalpies, and made volumes 5% too small, on average. Its competing phases and elements may have used any of our builds. Put on one zero, their energies agreed within 0.13 meV per atom in nine of ten, but about one magnetic run in fifty ended in another state."}, "notes": ["The hull is built from a list of measured and predicted phases of these elements, in the same method. Most of those were relaxed by a learned potential and then loosely by DFT, which in a few left the potential's cell as it was.", "The formation energy leaves out zero-point energy, which matters with so much hydrogen.", "The cohesive energy is relative to free atoms, and not to free molecules.", "An organic compound can lie far above the hull and still keep, since its bonds change only over high barriers.", "The groups are judged by their atoms' distances, and leave out bonds to metals.", "A label such as C1 counts that element's sites, in the structure's order.", "The formation energy is relative to graphite, H₂ molecules and O₂ molecules.", "Our list of phases has no other structure of this formula, so none was compared.", "In a crystal of molecules, the gap in r²SCAN+rVV10 was typically 35 to 45% narrower than by G₀W₀ in our tests."], "values": {"formation_energy_eV_per_atom": -0.418, "energy_above_hull_meV_per_atom": 261, "cohesive_energy_eV_per_atom": 4.82, "band_gap_eV": 4.27, "gap_is_direct": true, "least_direct_gap_eV": 4.27, "density_g_per_cm3": 1.59, "volume_Å3_per_atom": 8.55, "magnetic_order": "none", "covalent_groups_of_non_metals_per_formula_unit": {"C12H14O7": 1}, "dimensions_of_bonding": 0, "is_polar": true, "nearest_neighbours_Å": {"C–H": 1.08, "C–O": 1.2, "C–C": 1.33}, "neighbours": {"C1": "2 O at 1.40 and 1.43 Å and 2 C at 1.53 and 1.55 Å", "C2": "1 H at 1.08 Å and 2 C at 1.33 and 1.49 Å (C–C–C 123°)", "C3 and C6": "1 H at 1.08 to 1.10 Å and 3 C at 1.49 to 1.54 Å", "C4": "2 C at 1.33 and 1.48 Å and 1 O at 1.38 Å", "C5": "2 O at 1.21 and 1.32 Å (125° apart) and 1 C at 1.55 Å", "C7": "3 H at 1.09 Å and 1 C at 1.48 Å", "C8 and C11": "3 H at 1.09 Å and 1 O at 1.43 to 1.45 Å", "C9": "1 H at 1.09 Å, 1 O at 1.44 Å and 2 C at 1.53 and 1.54 Å", "C10": "1 H at 1.10 Å, 2 O at 1.39 and 1.42 Å and 1 C at 1.53 Å", "C12": "2 O at 1.20 and 1.35 Å (122° apart) and 1 C at 1.52 Å", "H1, H2, H3, H4, H5, H6, H7, H8, H9, H10, H11, H12, H13 and H14": "1 C at 1.08 to 1.10 Å", "O1, O2, O3, O5 and O6": "2 C at 1.32 to 1.45 Å (106 to 118° apart)", "O4 and O7": "1 C at 1.20 to 1.21 Å"}, "lowest_mixture_of_other_formulas": [{"formula": "H2O", "space_group": "R-3", "share_of_atoms": 0.636, "formation_energy_eV_per_atom": -1.067, "structure_is_from": "the Materials Project"}, {"formula": "C", "share_of_atoms": 0.364}], "energy_above_that_mixture_meV_per_atom": 261}, "structure": {"cell": {"a": 6.542, "b": 10.175, "c": 8.481, "beta": 89.8}, "sites": [["C", "2a", 0.0028, 0, 0.4715], ["C", "2a", 0.0245, 0.4809, 0.8549], ["C", "2a", 0.0949, 0.3729, 0.5898], ["C", "2a", 0.1067, 0.0629, 0.2132], ["C", "2a", 0.1213, 0.9843, 0.6281], ["C", "2a", 0.1343, 0.3757, 0.767], ["C", "2a", 0.2371, 0.1603, 0.1308], ["C", "2a", 0.2644, 0.8348, 0.8087], ["C", "2a", 0.3105, 0.3765, 0.5157], ["C", "2a", 0.3235, 0.5108, 0.434], ["C", "2a", 0.3304, 0.6099, 0.1849], ["C", "2a", 0.3647, 0.3829, 0.7845], ["H", "2a", 0.0085, 0.2866, 0.5554], ["H", "2a", 0.044, 0.4859, 0.9813], ["H", "2a", 0.0933, 0.2799, 0.8168], ["H", "2a", 0.1979, 0.2612, 0.1637], ["H", "2a", 0.1936, 0.8832, 0.9094], ["H", "2a", 0.2241, 0.1481, 0.0037], ["H", "2a", 0.2239, 0.688, 0.218], ["H", "2a", 0.2604, 0.7286, 0.8223], ["H", "2a", 0.3137, 0.5844, 0.0613], ["H", "2a", 0.3447, 0.2954, 0.4362], ["H", "2a", 0.3969, 0.1443, 0.1628], ["H", "2a", 0.4199, 0.8711, 0.7952], ["H", "2a", 0.4672, 0.5627, 0.4562], ["H", "2a", 0.4869, 0.6419, 0.2063], ["O", "2a", 0.1433, 0.0636, 0.3734], ["O", "2a", 0.1486, 0.8598, 0.6667], ["O", "2a", 0.1656, 0.5872, 0.504], ["O", "2a", 0.1838, 0.0778, 0.7018], ["O", "2a", 0.2908, 0.4925, 0.2731], ["O", "2a", 0.4565, 0.3739, 0.6419], ["O", "2a", 0.4615, 0.3919, 0.9043]], "relaxed_in": "r²SCAN+rVV10", "before_relaxation": {"source": "a measured one from the Crystallography Open Database", "space_group": "P2_1", "cell": {"a": 6.675, "b": 10.359, "c": 8.709, "beta": 91.7}, "sites": [["C", "2a", 0.0057, 0, 0.4726], ["C", "2a", 0.0192, 0.4777, 0.8462], ["C", "2a", 0.0918, 0.3752, 0.5875], ["C", "2a", 0.1059, 0.0594, 0.2212], ["C", "2a", 0.1253, 0.9862, 0.6272], ["C", "2a", 0.1274, 0.3747, 0.7619], ["C", "2a", 0.2311, 0.157, 0.144], ["C", "2a", 0.2689, 0.841, 0.8076], ["C", "2a", 0.3046, 0.3815, 0.5232], ["C", "2a", 0.3158, 0.5126, 0.4441], ["C", "2a", 0.3171, 0.6069, 0.1983], ["C", "2a", 0.3529, 0.3829, 0.7875], ["H", "2a", 0.015, 0.302, 0.55], ["H", "2a", 0.033, 0.4748, 0.96], ["H", "2a", 0.091, 0.291, 0.802], ["H", "2a", 0.202, 0.246, 0.182], ["H", "2a", 0.212, 0.886, 0.89], ["H", "2a", 0.215, 0.147, 0.029], ["H", "2a", 0.223, 0.669, 0.221], ["H", "2a", 0.266, 0.75, 0.821], ["H", "2a", 0.319, 0.585, 0.091], ["H", "2a", 0.332, 0.312, 0.455], ["H", "2a", 0.372, 0.144, 0.174], ["H", "2a", 0.41, 0.865, 0.798], ["H", "2a", 0.442, 0.5573, 0.4653], ["H", "2a", 0.447, 0.638, 0.227], ["O", "2a", 0.1435, 0.0614, 0.3795], ["O", "2a", 0.1547, 0.8644, 0.6657], ["O", "2a", 0.1584, 0.5869, 0.5071], ["O", "2a", 0.1851, 0.0776, 0.6998], ["O", "2a", 0.2862, 0.4929, 0.2867], ["O", "2a", 0.4453, 0.3798, 0.652], ["O", "2a", 0.4451, 0.389, 0.907]]}}, "measured": ["Measured at 153 K: a = 6.675 Å, b = 10.359 Å, c = 8.709 Å and β = 91.70° (Journal of Organic Chemistry, 2004; COD 4021040). The relaxed volume is 6.2% smaller. In the measured cell, the relaxed fractional coordinates put every atom but H within 0.16 Å of its measured place, and every H within 0.33 Å. A measured place of H is often rough, above all where it was found with X-rays, which hardly see H and put it too near the atom that it is bonded to."], "notes_on_the_results": {"notes": ["DFT reaches this structure both by itself and after a learned potential has taken the relaxation's first steps. No distortion of lower symmetry was looked for, except any that an order of spins or orbitals brings, so the crystal may be unstable against one.", "Its volume ends 6% smaller than in the measured structure from which it began. The calculation leaves out thermal and zero-point expansion.", "The strongest bonds, judged by their lengths, form separate C₁₂H₁₄O₇ groups, and the shortest contact between those is H–H at 2.09 Å. Between atoms other than H it is C–O at 3.08 Å.", "No moments survive from a start with parallel spins.", "The band gap is direct, at the zone-boundary point k = (0.5, 0, 0). The valence bands are as high at the zone-boundary point k = (0.5, 0, 0.5), to within 0.01 eV. Here k is in the reciprocal axes of the conventional cell."]}, "run_times": {"relaxation_and_ground_state": ["The learned potential PET-MAD, first guess at the structure, which DFT may not use (66 atoms): 32 s on 4 vCPUs (Intel Xeon).", "r²SCAN+rVV10 single point, 2 runs (66 atoms, spin-polarised): 18 s (16 k-points) and 19 s (20 k-points) on 16 vCPUs (AMD EPYC).", "r²SCAN+rVV10 relaxation, 4 runs (66 atoms): from 17 s (24 k-points, 2 steps) to 39 s (16 k-points, 14 steps) on 16 vCPUs (AMD EPYC), summing to 1.9 min.", "r²SCAN+rVV10 single point with band energies, 2 runs (66 atoms, 24 k-points): 30 s (bands at 32 k-points) and 40 s (bands at 70 k-points) on 16 vCPUs (AMD EPYC).", "Together these used 62 vCPU-minutes."]}}